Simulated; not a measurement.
{"title": "The resistivity that dilute C adds to Pd2Al3", "method": "Plane-wave PAW DFT in our DFT code, at 570 eV with a Fermi–Dirac smearing of 0.1 eV. In a small cell of 90 sites, r²SCAN relaxed each defect from one or more shaken starts with no symmetry, and the lowest end was searched for lower electronic and magnetic states in each functional but LAK, which is run without spin, and only where r²SCAN finds no moment. A moment that gains under 0.01 eV is dropped. That form, and up to two within 0.2 eV of it, were then relaxed with their symmetry held in a large cell of 180 sites at the crystal's own lattice, which chose between them. The resistivity is that of a lone defect in the infinite metal, to all orders in the large cell's self-consistent potential (on 3×3×3 k-points), and is averaged over its equivalent sites and orientations. One at.% is one defect for each 100 of the crystal's atoms. Between the sites, a separate search in that small cell began from the host's own relaxed interstitials, with the guest in the place of a neighbouring host atom. Up to five of its lowest new ends were further starts, and were ranked in the large cell too. One is taken if it's lower by about 0.02 eV or more. At the Al site 1a and the Al site 2d, a separate search in that small cell began with the guest in holes beside the empty site, or in the place of an unlike neighbour that had moved onto it. A few of its lowest new ends were further starts, and were ranked in the large cell too. One is taken if it's lower by about 0.02 eV or more. At the Al site 1a, a lower form of another sort, with the guest well off that site or a host atom off its own, is given separately, as a pair. Its gain is from the final runs, while the energies of the next lowest ends are the relaxations', so the two can differ. PBEsol, RPBE and LAK take the same structure, scaled to their own volume of the crystal. It's the cold, dilute limit, with no phonons, clusters or Kondo effect, and with no spin–orbit coupling unless that is named.", "our tests": "In our r²SCAN tests on about ten symmetric defects in six good metals, a denser mesh or a smearing of 0.04 eV changed the resistivity by at most 2%, and a cell of half the size by at most 4% (or 5% for one very weak scatterer). On 28 impurities' places, about twice as many fresh starts of the same kinds found nothing lower by more than about 0.01 eV, but other kinds of start often did. The functionals' spread is no bound on the error. Every guest between the sites also had a separate search, which began with it in a host atom's place. That found a lower form for about one in twelve, all in compounds, and their records give that form or tell of it. About half of all the guests between the sites also had a wider search in VASP, which led to a form lower than ours for about 4% of them, so some of the rest probably have one too. Where H, B, C, N, O, F, P, S, Cl or Ar stands for a host atom, it was also searched from farther off that site. That found a lower form or pair at about one site in five, as their records say. Other guests had that search only in a few roomy hosts. About 600 of the searched sites also had a wider search in VASP, which led to a still lower form or pair at about 4% of them, so some of the rest probably have one too.", "lab check": "This method passed its lab check on elemental metals. The main method differed from the measured residual resistivities of 67 solutes and vacancies, in 12 elemental metals, by 30% on average, where our limit for passing is 35%. The 6 vacancies were off by a factor of 1.6 on average (5 too high), and the 12 solutes in cobalt by a factor of 1.6 on average (11 too low). The worst was a magnetic solute, too low by a factor of 4.9 in r²SCAN, but within a quarter in three other functionals. The main method differed from 6 less certain values, among them Ru's only two, by a factor of 2.3 on average. We found no measurement for Rh, Ir or a compound.", "host": {"formula": "Pd2Al3", "structure": "D513", "space group": "P-3m1 (164)", "a, b and c in r²SCAN, Å": [4.218, 4.218, 5.163]}, "defects": [{"defect": "C between the sites", "the added resistivity in the dilute limit, in µΩ·cm per at.%, as a mean over directions": {"r²SCAN": 32.6, "PBEsol": 30.9, "RPBE": 30.5, "LAK": 33.4}, "the methods' range, as % of their mean": 9, "that resistivity along each axis, in r²SCAN": {"a": 26.6, "c": 44.8}, "that resistivity from the small cell, in r²SCAN": {"relaxed": 32.5}, "the relaxed defect, in r²SCAN": {"nearest atoms' distances from it, Å (and those of their sites in the perfect crystal)": ["1 Al at 1.95 (1.88)", "1 Al at 2.03 (2.27)", "2 Al at 2.05 (2.11)", "1 Pd at 2.08 (1.72)"], "largest move of a host atom, Å": 0.36, "swelling of the crystal at a fixed number of sites, Å³, from the stress": 8.4, "Bader charge, e": -2.54, "host atoms' median Bader charges, e": {"Pd": -2.71}}, "search": {"starts": 10, "of which ended in this form": 4, "next lowest ends, in r²SCAN": [{"eV higher, in the large cell": 0.01, "nearest atoms": {"Al": 5}, "shortest distance, Å": 1.96}, {"eV higher, in the large cell": 0.1, "nearest atoms": {"Al": 5}, "shortest distance, Å": 1.94}, {"eV higher, in the large cell": 0.16, "nearest atoms": {"Al": 5}, "shortest distance, Å": 1.96}]}, "doubts": ["Some of these results are doubtful; see the notes after them."], "notes_on_the_results": {"doubts": ["Another form lies within 0.04 eV, and may be the real one."]}}, {"defect": "C off the middle of the Al site 1a", "the added resistivity in the dilute limit, in µΩ·cm per at.%, as a mean over directions": {"r²SCAN": 13.4, "PBEsol": 12.7, "RPBE": 12.7, "LAK": 13.5}, "the methods' range, as % of their mean": 6, "that resistivity along each axis, in r²SCAN": {"a": 9.81, "c": 20.6}, "that resistivity from the small cell, in r²SCAN": {"relaxed": 13.1, "with the host's atoms left on their sites": 15.5}, "the relaxed defect, in r²SCAN": {"nearest atoms' distances from it, Å (and those of their sites in the perfect crystal)": ["3 Pd at 2.16 (2.44)", "3 Al at 2.67 (2.64)"], "largest move of a host atom, Å": 0.27, "distance from the site's middle, Å": 0.81, "swelling of the crystal at a fixed number of sites, Å³, from the stress": -7.3, "Bader charge, e": -0.7, "host atoms' median Bader charges, e": {"Pd": -2.71}}, "search": {"starts": 6, "of which ended in this form": 5, "next lowest ends, in r²SCAN": [{"eV higher, in the large cell": 0.11, "nearest atoms": {"Pd": 3, "Al": 1}, "shortest distance, Å": 2.04}]}, "doubts": ["Some of these results are doubtful; see the notes after them."], "notes_on_the_results": {"doubts": ["In r²SCAN it's only metastable, since the same atoms are 0.83 eV lower as a pair: C near the Al site 1a, with its atom gone and one or more others displaced."]}}, {"defect": "C at a vacancy of Pd, near Pd on the Al site 2d", "the added resistivity in the dilute limit, in µΩ·cm per at.%, as a mean over directions": {"r²SCAN": 42.7, "PBEsol": 40.5, "RPBE": 39.9, "LAK": 43.9}, "the methods' range, as % of their mean": 10, "that resistivity along each axis, in r²SCAN": {"a": 33.4, "c": 61.4}, "that resistivity from the small cell, in r²SCAN": {"relaxed": 43.2}, "the relaxed defect, in r²SCAN": {"nearest atoms' distances from it, Å (and those of their sites in the perfect crystal)": ["1 Al at 1.94 (1.79)", "2 Al at 2.06 (2.22)", "1 Al at 2.09 (2.49)", "1 Pd at 2.35 (1.00)"], "largest move of a host atom, Å": 1.99, "distance from the site's middle, Å": 3.01, "its distance from the nearest site, which is Pd's, Å": 1.0, "host atoms that moved over 1 Å": ["Pd by 1.99 Å, to 0.67 Å from the nearest site, which is Al's"], "swelling of the crystal at a fixed number of sites, Å³, from the stress": -5.2, "Bader charge, e": -2.58, "host atoms' median Bader charges, e": {"Pd": -2.69}}, "search": {"starts": 8, "of which ended in this form": 1, "next lowest ends, in r²SCAN": [{"eV higher, in the large cell": 0.17, "nearest atoms": {"Pd": 1, "Al": 3}, "shortest distance, Å": 1.94}, {"eV higher, in the large cell": 0.45, "nearest atoms": {"Al": 4, "Pd": 1}, "shortest distance, Å": 2.02}, {"eV higher, in the small cell": 1.21, "nearest atoms": {"Pd": 2, "Al": 3}, "shortest distance, Å": 1.98}]}, "doubts": ["Some of these results are doubtful; see the notes after them."], "notes_on_the_results": {"doubts": ["A host atom has moved 1.99 Å from its site, so the method is less reliable for it."]}}, {"defect": "C bound to a vacancy on the Pd site", "the added resistivity in the dilute limit, in µΩ·cm per at.%, as a mean over directions": {"r²SCAN": 34.9, "PBEsol": 34.2, "RPBE": 33.6, "LAK": 35.1}, "the methods' range, as % of their mean": 4, "that resistivity along each axis, in r²SCAN": {"a": 26.8, "c": 51.3}, "that resistivity from the small cell, in r²SCAN": {"relaxed": 36.8, "with the host's atoms left on their sites": 39.2}, "the relaxed defect, in r²SCAN": {"nearest atoms' distances from it, Å (and those of their sites in the perfect crystal)": ["1 Al at 1.93 (1.71)", "2 Al at 2.12 (2.32)", "1 Al at 2.18 (2.72)", "1 Al at 2.22 (2.71)"], "largest move of a host atom, Å": 0.56, "distance from the site's middle, Å": 0.88, "swelling of the crystal at a fixed number of sites, Å³, from the stress": -5.3, "Bader charge, e": -3.01, "host atoms' median Bader charges, e": {"Pd": -2.71}}, "search": {"starts": 7, "of which ended in this form": 3, "next lowest ends, in r²SCAN": [{"eV higher, in the large cell": 0.04, "nearest atoms": {"Al": 4}, "shortest distance, Å": 1.92}, {"eV higher, in the large cell": 0.07, "nearest atoms": {"Al": 6}, "shortest distance, Å": 1.95}, {"eV higher, in the small cell": 0.08, "nearest atoms": {"Al": 5}, "shortest distance, Å": 1.95}]}}], "lower pairs": [{"defect": "C near the Al site 1a, with its atom gone and one or more others displaced", "the added resistivity in the dilute limit, in µΩ·cm per at.%, as a mean over directions": {"r²SCAN": 40.8, "PBEsol": 38.8, "RPBE": 38.3, "LAK": 41.8}, "the methods' range, as % of their mean": 9, "its energy less that of C off the middle of the Al site 1a, which has the same atoms, eV": {"r²SCAN": -0.83, "PBEsol": -0.64, "RPBE": -0.92}, "that resistivity along each axis, in r²SCAN": {"a": 32.7, "c": 57.0}, "that resistivity from the small cell, in r²SCAN": {"relaxed": 40.6}, "the relaxed defect, in r²SCAN": {"nearest atoms' distances from it, Å (and those of their sites in the perfect crystal)": ["1 Al at 1.96 (1.90)", "1 Al at 2.05 (2.36)", "1 Al at 2.06 (2.08)", "1 Al at 2.10 (2.31)", "1 Pd at 2.25 (1.00)"], "largest move of a host atom, Å": 1.72, "distance from the site's middle, Å": 3.15, "its distance from the nearest site, which is Pd's, Å": 1.0, "host atoms that moved over 1 Å": ["Pd by 1.72 Å, to 0.96 Å from the nearest site, which is Al's"], "swelling of the crystal at a fixed number of sites, Å³, from the stress": -4.0, "Bader charge, e": -2.54, "host atoms' median Bader charges, e": {"Pd": -2.7}}, "search": {"starts": 8, "of which ended in this form": 1, "next lowest ends, in r²SCAN": [{"eV higher, in the large cell": 0.19, "nearest atoms": {"Al": 4, "Pd": 1}, "shortest distance, Å": 1.96}, {"eV higher, in the large cell": 0.81, "nearest atoms": {"Pd": 3, "Al": 3}, "shortest distance, Å": 2.16}]}, "doubts": ["Some of these results are doubtful; see the notes after them."], "notes_on_the_results": {"doubts": ["A host atom has moved 1.72 Å from its site, so the method is less reliable for it."]}}], "where it sits": {"about": "Each place's energy over the lowest one's, in eV, with any host atom that it replaces returned to the crystal. Vibrations are left out, and this doesn't say how much dissolves. Where a neighbour has filled the site, it's that site's atom that is returned, and the energy includes that antisite's, which can be nothing at a bound. Those of the lower pairs that have a displaced host atom are left out of all this, and can be the lowest near a bound. The energies depend on the host's chemical potentials, and are given at the two outer bounds, where one of its own point defects costs nothing. A compound that forms a second phase first can stop an eV or more short of either. A functional is left out if those defects lack it, or if in it they would form by themselves. A place that is lowest at both bounds is lowest at any composition, and otherwise these don't settle it.", "at the bound that is rich in Pd": {"between the sites": {"r²SCAN": 0.0, "PBEsol": 0.0, "RPBE": 0.0}, "off the middle of the Al site 1a": {"r²SCAN": 2.03, "PBEsol": 1.98, "RPBE": 2.03}, "at a vacancy of Pd, near Pd on the Al site 2d": {"r²SCAN": 1.01, "PBEsol": 1.06, "RPBE": 0.88}, "bound to a vacancy on the Pd site": {"r²SCAN": 0.1, "PBEsol": 0.01, "RPBE": 0.04}}, "at the bound that is rich in Al": {"between the sites": {"r²SCAN": 0.96, "PBEsol": 0.9, "RPBE": 0.84}, "off the middle of the Al site 1a": {"r²SCAN": 3.69, "PBEsol": 3.48, "RPBE": 3.45}, "at a vacancy of Pd, near Pd on the Al site 2d": {"r²SCAN": 2.67, "PBEsol": 2.56, "RPBE": 2.3}, "bound to a vacancy on the Pd site": {"r²SCAN": 0.0, "PBEsol": 0.0, "RPBE": 0.0}}, "halfway between those": {"between the sites": {"r²SCAN": 0.43, "PBEsol": 0.44, "RPBE": 0.4}, "off the middle of the Al site 1a": {"r²SCAN": 2.81, "PBEsol": 2.73, "RPBE": 2.72}, "at a vacancy of Pd, near Pd on the Al site 2d": {"r²SCAN": 1.79, "PBEsol": 1.81, "RPBE": 1.57}, "bound to a vacancy on the Pd site": {"r²SCAN": 0.0, "PBEsol": 0.0, "RPBE": 0.0}}}, "series": ["The resistivity of C between the sites in conductors for wiring", "The resistivity of foreign atoms between the sites of Pd2Al3", "The resistivity of C in place of an atom in conductors for wiring", "The resistivity of foreign atoms on the Al site 1a of Pd2Al3", "The resistivity of C paired with a vacancy or a displaced atom in conductors for wiring", "The resistivity of foreign atoms on the Pd site of Pd2Al3"], "structures, in r²SCAN": {"crystal": {"primitive vectors, Å": [[4.218, 0.0, 0.0], [-2.109, 3.6529, 0.0], [0.0, 0.0, 5.1626]], "atoms, Å": ["Al 0 0 0", "Al 0 2.4353 3.3336", "Al 2.109 1.2176 1.829", "Pd 0 2.4353 0.8108", "Pd 2.109 1.2176 4.3517"], "supercell, in primitive vectors": [[0, 0, -3], [4, 2, -1], [-2, -4, -1]]}, "C between the sites": {"place in the crystal, Å": [0.995, 0.575, 3.205], "nearest atoms, from there": ["C 0 0 0", "Al 1.115 0.644 -1.459", "Al -0.977 -0.564 1.684", "Al 0.972 -1.798 0.08", "Al -1.071 1.74 0.08", "Pd 1.356 0.783 1.373", "Pd 1.117 -1.847 -2.453", "Pd -1.041 1.891 -2.453", "Pd -3.185 0.654 1.152", "Pd -1.027 -3.085 1.152", "Al -1.019 -0.588 -3.249", "Pd 1.097 -1.783 2.762", "Pd -0.996 1.842 2.762", "Al -3.177 0.633 -1.393", "Al -1.04 -3.068 -1.393", "Al -3.143 -1.815 0.117", "Al 3.318 1.916 0.161", "Al 1.149 3.13 2.067", "Al 3.285 -0.57 2.067", "Al 1.109 0.64 3.847", "Pd 1.091 0.63 -4.022", "Pd -3.114 -1.798 -2.396", "Pd 3.193 1.843 -2.351", "Pd -3.087 -1.782 2.738", "Pd 3.191 -2.96 1.128", "Pd -0.968 4.243 1.128"]}, "C off the middle of the Al site 1a": {"place in the crystal, Å": [0.0, 0.0, 0.0], "nearest atoms, from there": ["C 0 0 0.814", "Pd 1.872 -1.081 0.795", "Pd 0 2.162 0.795", "Pd -1.872 -1.081 0.795", "Pd 2.113 1.22 -0.866", "Pd -2.113 1.22 -0.866", "Pd 0 -2.44 -0.866", "Al 2.097 -1.211 -1.855", "Al 0 2.421 -1.855", "Al -2.097 -1.211 -1.855", "Al 2.134 1.232 1.851", "Al -2.134 1.232 1.851", "Al 0 -2.464 1.851", "Al 2.103 -1.214 3.345", "Al 0 2.428 3.345", "Al -2.103 -1.214 3.345", "Al 2.097 1.211 -3.357", "Al -2.097 1.211 -3.357", "Al 0 -2.422 -3.357", "Al 2.086 3.614 -0.002", "Al 2.087 -3.614 -0.002", "Al -4.173 0 -0.002", "Al 4.173 0 -0.002", "Al -2.086 3.614 -0.002", "Al -2.087 -3.614 -0.002"]}, "C at a vacancy of Pd, near Pd on the Al site 2d": {"place of the site that lost its atom, Å": [0.0, 2.435, 3.334], "nearest atoms, from there": ["Pd -0.568 -0.328 0.124", "Pd -0.019 -0.011 -2.618", "Pd 2.106 -1.224 1.049", "Pd -0.007 2.435 1.049", "Al 1.964 -1.147 -1.448", "Al -0.011 2.274 -1.448", "Pd 0.045 0.026 2.769", "Al -0.132 -2.295 1.77", "Al -2.053 1.033 1.77", "Al -2.112 -1.219 -1.671", "Al 2.079 1.2 1.736", "C -2.599 -1.5 0.191", "Al -4.105 -0.107 -0.033", "Al -2.145 -3.502 -0.033", "Al 2.108 1.217 -3.333", "Al -0.007 -2.451 -3.375", "Al -2.126 1.22 -3.375", "Al 2.089 -3.617 0", "Al -2.088 3.618 0", "Al 2.081 3.633 0", "Al 4.187 -0.014 0", "Al -2.103 -1.214 3.654", "Al 2.112 -1.212 3.685", "Al 0.006 2.435 3.685", "Al -3.912 -2.258 1.635", "Pd 2.116 -1.223 -4.137", "Pd -0.002 2.444 -4.137", "Pd -4.244 0.038 2.703", "Pd -2.089 -3.695 2.703"]}, "C bound to a vacancy on the Pd site": {"place in the crystal, Å": [0.0, 2.435, 0.811], "nearest atoms, from there": ["C 0 -0.268 0.836", "Al 0 -1.934 -0.572", "Al 0 1.949 0.92", "Al 1.958 -1.065 1.041", "Al -1.958 -1.065 1.041", "Al 2.065 1.176 -1.006", "Al -2.065 1.176 -1.006", "Al 0 -0.009 -2.634", "Al 0 -0.089 2.756", "Pd 0 2.464 -1.671", "Pd 2.17 -1.234 -1.698", "Pd -2.17 -1.234 -1.698", "Pd 2.029 -3.543 0.001", "Pd -2.029 -3.543 0.001", "Pd 2.074 3.552 0.001", "Pd -2.075 3.552 0.001", "Pd -4.14 0.015 0.011", "Pd 4.14 0.015 0.011", "Pd 0 2.386 3.511", "Pd 2.141 -1.232 3.601", "Pd -2.141 -1.232 3.601", "Al 0 2.423 -4.166", "Al 2.104 -1.207 -4.173", "Al -2.104 -1.207 -4.173", "Al 2.06 3.608 2.503", "Al -2.06 3.608 2.503"]}, "C near the Al site 1a, with its atom gone and one or more others displaced": {"place of the site that lost its atom, Å": [0.0, 0.0, 0.0], "nearest atoms, from there": ["Pd 0.617 0.386 -0.623", "Pd -2.047 -1.178 0.805", "Pd 0.044 -2.418 -0.836", "Pd -2.105 1.23 -0.8", "Pd 2.154 -1.321 0.892", "Pd -0.036 2.554 0.878", "Al 2.044 1.182 1.734", "Al -2.02 -1.172 -1.803", "Al -2.057 1.212 1.817", "Al -0.005 -2.397 1.813", "Al -0.114 2.493 -1.804", "Al 2.194 -1.206 -1.871", "C 2.625 0.783 -1.555", "Al 3.994 0.094 -0.186", "Al -2.09 -1.204 3.328", "Al 0.027 -2.427 -3.343", "Al -2.129 1.216 -3.332", "Al 2.11 -1.199 3.35", "Al 0.01 2.446 3.349", "Al 2.078 1.169 -3.397", "Al -2.074 -3.613 -0.006", "Al 2.097 3.618 0.176", "Al -4.192 0.004 0.005", "Al 2.122 -3.669 -0.03", "Al -2.134 3.673 0.011", "Pd -4.198 -2.424 -0.815", "Pd 0.009 -4.864 0.816", "Pd 4.241 2.459 0.863", "Al 4.066 2.298 -1.802"]}}, "run_times": ["r²SCAN relaxation of the perfect crystal in our DFT code (5 atoms): 21 s on 8 vCPUs (AMD EPYC).", "r²SCAN relaxations from several starts, without symmetry, in our DFT code, 11 runs (90 to 91 atoms): 400 to 3,707 s each on 16 vCPUs (AMD EPYC, Intel Xeon, Intel Xeon 6975P-C).", "r²SCAN relaxation in our DFT code, 14 runs (180 to 181 atoms): 191 to 949 s each on 16 vCPUs (AMD EPYC, AMD EPYC 9755, AMD EPYC 9R45, Intel Xeon, Intel Xeon 6975P-C).", "r²SCAN search for lower electronic states in our DFT code, 5 runs (90 to 91 atoms): 291 to 1,407 s each on 16 vCPUs (AMD EPYC, AMD EPYC 9755, Intel Xeon).", "PBEsol stresses of the perfect crystal, for its volume, in our DFT code (5 atoms): 26 s on 8 vCPUs (AMD EPYC).", "PBEsol search for lower electronic states in our DFT code, 5 runs (90 to 91 atoms): 173 to 659 s each on 16 vCPUs (AMD EPYC, AMD EPYC 9R45, Intel Xeon).", "RPBE stresses of the perfect crystal, for its volume, in our DFT code (5 atoms): 28 s on 8 vCPUs (AMD EPYC).", "RPBE search for lower electronic states in our DFT code, 5 runs (90 to 91 atoms): 219 to 600 s each on 16 vCPUs (AMD EPYC, Intel Xeon).", "r²SCAN residual resistivity in our DFT code, 12 runs (90 to 181 atoms): 134 to 730 s each on 16 vCPUs (AMD EPYC, AMD EPYC 9755, AMD EPYC 9R45, Intel Xeon, Intel Xeon 6975P-C, Intel Xeon Platinum 8259CL).", "PBEsol residual resistivity in our DFT code, 5 runs (180 to 181 atoms): 345 to 487 s each on 16 vCPUs (AMD EPYC 9755, Intel Xeon, Intel Xeon 6975P-C).", "RPBE residual resistivity in our DFT code, 5 runs (180 to 181 atoms): 242 to 1,035 s each on 16 vCPUs (AMD EPYC, Intel Xeon, Intel Xeon 6975P-C, Intel Xeon Platinum 8259CL).", "LAK stresses of the perfect crystal, for its volume, in our DFT code (5 atoms): 34 s on 8 vCPUs (Intel Xeon).", "LAK residual resistivity in our DFT code, 3 runs (180 to 181 atoms): 288 to 676 s each on 16 vCPUs (AMD EPYC, AMD EPYC 9755, Intel Xeon).", "r²SCAN single point on the perfect supercell in our DFT code, 2 runs (90 to 180 atoms): 27 to 42 s each on 16 vCPUs (AMD EPYC).", "PBEsol single point on the perfect supercell in our DFT code (180 atoms): 31 s on 16 vCPUs (AMD EPYC).", "RPBE single point on the perfect supercell in our DFT code (180 atoms): 48 s on 16 vCPUs (AMD EPYC).", "r²SCAN stresses of the perfect crystal, for its volume, in our DFT code (5 atoms): 53 s on 8 vCPUs (Intel Xeon).", "LAK residual resistivity in our DFT code, in which at least one calculation stopped for want of memory, 2 runs: 401 to 438 s each on 16 vCPUs (AMD EPYC, Intel Xeon).", "LAK residual resistivity in our DFT code, 2 runs (180 atoms): 26 s each on one H100."]}